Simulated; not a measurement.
{"formula": "PdVTe6", "space_group": "P-1", "property": "altermagnetism and spin splitting", "method": {"name": "r²SCAN+rVV10", "program": "dft", "known_error": "Its classing of a given order agreed with a second analysis for all 137 antiferromagnets in our tests, so it is as sure as the calculated order and structure."}, "notes": ["In the calculated order, spins are opposed in all of the V–V pairs at 6.55 Å and in none at 6.58 Å. The real crystal's pattern can be another.", "The values leave out spin–orbit coupling.", "The remaining notes are on the crystal's structure and ground state.", "r²SCAN+rVV10 can give a metal moments that are too large, or that the real one lacks, and can choose the wrong order."], "structure": {"cell": {"a": 6.581, "b": 6.55, "c": 6.674, "alpha": 66.4, "beta": 60.7, "gamma": 62.72}, "sites": [["Pd", "1a", 0, 0, 0], ["V", "1h", 0.5, 0.5, 0.5], ["Te", "2i", 0.0839, 0.7946, 0.4108], ["Te", "2i", 0.2124, 0.3108, 0.9267], ["Te", "2i", 0.4682, 0.7896, 0.7056]], "relaxed_in": "r²SCAN+rVV10", "starting_structure": "a calculated one from the Alexandria database"}, "values": {"is_altermagnet": false, "largest_spin_moment_within_a_sphere_μB": 1.79}, "ground_state": {"method": "r²SCAN+rVV10", "program": "dft", "energy_above_hull_meV_per_atom": 120, "magnetic_order": "antiferromagnetic"}, "notes_on_the_results": {"notes": ["It isn't an altermagnet, since a translation takes one spin's atoms to the other's, which makes the two spins' bands the same at every k-point. None of the orders that were searched is one."]}}